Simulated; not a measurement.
{"property": "binding of a point defect to a dislocation", "host": "GaAs", "host_structure": "zinc-blende", "dislocation": "90° Shockley partial", "burgers_vector": "1/6⟨112⟩, 2.31 Å long", "line": "⟨110⟩", "glide_plane": "{111}", "core": "As core", "form": "glide set, with the double-period reconstruction", "defect": "Ge in place of Ga", "series": ["Substitutes for Ga, and its vacancy, at the 90° Shockley partial (As core; double period) in GaAs, by defect", "Ge in place of Ga at the dislocations of GaAs, by dislocation"], "definition": "The defect's energy in the perfect crystal less that at its best place found at the core, each over the same cell without it, so that a positive value means attraction. The defect is defined by the atoms added and removed, and may take any shape. The main value has the Fermi level at the middle of each method's own gap, and on each side the charge that HSE06 makes stable there, among those found. The cores' own bands keep their filling.", "cell": "A periodic cell of 576 atoms, 16.0 Å long along the line, has two straight dislocations of opposite sign, joined by a ribbon of intrinsic stacking fault. Each lies 20 Å from the nearest other, and the cell was strained to cancel its mean stress, except along the line. The two cores are chemically unlike, and can carry opposite charges, which shifts each one's electrostatic potential. One dislocation takes the defect.", "method": "Plane-wave PAW DFT in our DFT code, at 0 K, with no vibrations or spin–orbit coupling. Every run has a cutoff of 330 eV (the middle of its fade, and below the program's default for many elements), with our DFT code's larger frozen core for As, and Gaussian smearing of 0.01 eV. r²SCAN relaxed the structures, at its own lattice. The values in HSE06 and a dielectric-dependent r²SCAN hybrid (8.6% exact exchange, which is 1/ε∞ in r²SCAN) are single points on those. Each supercell's energy follows our DFT code's search for lower electronic states, magnetic ones included. The reference is a perfect supercell of 576 atoms with the same length along the line. Forces are under 0.02 eV/Å, at the k-point (¼, ¼, ¼). Charged cells have Kumagai and Oba's correction, with r²SCAN's static permittivity (a mean of 13.7), and the two cells are aligned by the potential at the atoms farthest from the cores. A charge counts only where our own test finds its carriers bound to the defect, and not spread through the cell or along a core. A carrier that only a hybrid's own relaxation would trap is missed.", "search": "At the core the learned potential PET-MAD made 65 relaxations, from unlike sites and from random leaps. At each charge of the main search another learned potential relaxed 45 starts. DFT relaxed 48 structures: the lowest of those and some sites picked for their strain or bonding, and at other charges its own lowest and some with a bond opened, and some for their likeness to the crystal's best, and some from forms that were found for like defects or in other cells. The perfect crystal was searched likewise, with 6 in DFT.", "known_errors": "This kind of calculation missed its small check against measurements. In Si, r²SCAN binds neutral O 44% and neutral B 90% more strongly than measured, and neutral Au 53% more weakly, though measurements average over sites. A weaker check of sites, mostly against images of nitride alloys, passed with 9 of 10: in eight cases in GaN, AlN and diamond (four from one experiment) r²SCAN puts the solute on the observed side of the core, as its size alone would, and in GaN it picks the dislocation that gathers more Al, but not the one that gathers more Mg. Binding energies in other hosts, and the charge levels, are unchecked. In 15 repeats, a cell with 1.8 times the atoms changed r²SCAN's binding by 0.025 eV (3%) on average, and by up to 0.08 eV (20%) for a charged dopant in GaAs. In 5, a longer line changed it by 0.016 eV (1%) on average. In 29 random cases, two searches from different seeds, one twice as wide and neither with exchanges of atoms, gave main values within 0.05 eV in 25. For a vacancy and an interstitial in SiC they differed by 0.6 and 0.7 eV (19 and 66%). In 6 cases the energy at some charge differed by over 0.1 eV, so the other charges and the levels are less sure. On 67 bindings in 14 semiconductors, r²SCAN in VASP differed by 0.024 eV (2%) on average, and at most by 0.18 eV (43%), for Cu in InP. That leaves out five in which VASP ended in another spin state, and those in which it gave no value. In 58 tests of r²SCAN, PBEsol and RPBE on small cells, these settings gave forces within 0.5% of those at 600 eV with the default cores.", "doubts": ["A charged defect's binding here includes the electrostatic potential of a charged line, which depends on the distance to the other core, and in a real crystal on its screening.", "Some of these results are doubtful; see the notes after them."], "charge": {"at_the_core": -1, "in_the_perfect_crystal": 1}, "binding_energy_eV": {"r²SCAN": 0.5, "HSE06": 0.39, "dielectric-dependent r²SCAN hybrid": 0.51}, "agreement": "All find attraction. They span 0.12 eV, or 26% of their mean size.", "by_charge": {"+1": {"r²SCAN at the core": "4 As at 2.42–2.44 Å, 0.0 μB", "r²SCAN in the perfect crystal": "4 As at 2.46 Å, 0.0 μB", "binding_eV": {"r²SCAN": -0.04, "HSE06": -0.04}}, "0": {"r²SCAN at the core": "4 As at 2.43–2.54 Å, 1.0 μB, and metastable, as freeing carriers to a band gains 0.08 eV", "r²SCAN in the perfect crystal": "4 As at 2.51–2.52 Å, 1.0 μB, and metastable, as freeing carriers to a band gains 0.29 eV"}, "−1": {"r²SCAN at the core": "4 As at 2.43–2.52 Å, 0.0 μB", "r²SCAN in the perfect crystal": "4 As at 2.53–2.54 Å, 0.0 μB, and metastable, as freeing carriers to a band gains 0.75 eV"}, "−2": {"r²SCAN at the core": "4 As at 2.42–2.52 Å, 1.0 μB, but not stable while the clean core is neutral, so the core itself may hold these carriers", "r²SCAN in the perfect crystal": "not calculated"}, "−3": {"r²SCAN at the core": "4 As at 2.40–2.45 Å, 0.0 μB, but not stable while the clean core is neutral, so the core itself may hold these carriers", "r²SCAN in the perfect crystal": "not calculated"}}, "charge_levels": {"about": "Transitions between the charges that count, in eV above the perfect crystal's valence edge, so with no shallow, hydrogen-like ones. HSE06 has only the charges that r²SCAN makes stable, or nearly so, in or near its gap, at the core or in the crystal. The core's are given only within the window in which the clean core stays neutral, as judged by the clean array's bands and by opening a bond to trap two carriers. Here it's narrowed by a deeper trap, which separate runs found by relaxing a guest's charged form without the guest.", "r²SCAN": {"crystal's_gap": 0.96, "in_the_perfect_crystal": "none found", "window": [0.2, 0.51], "at_the_core": "none found", "binding_eV_with_the_Fermi_level_at_the_window's_ends": [-0.04, 0.57]}, "HSE06": {"crystal's_gap": 1.36, "in_the_perfect_crystal": "none found", "window": [0.25, 0.78], "at_the_core": {"+1/−1": 0.47}, "binding_eV_with_the_Fermi_level_at_the_window's_ends": [-0.04, 0.61]}}, "by_place": {"about": "r²SCAN's binding at each unlike place that it relaxed, with the charge +1 there and in the perfect crystal. It leaves out 2 where the defect didn't hold that charge or the other dislocation changed, which may be lower.", "columns": ["x from the core's middle (Å)", "y", "the clean site's volume (% over the crystal's)", "nearest atoms", "binding (eV)"], "rows": [[-11.3, -9.4, 0.1, "4 As at 2.46–2.47 Å", 0.0, "between the dislocations"], [-2.1, -6.2, -3.8, "4 As at 2.42–2.44 Å", -0.04], [3.5, -3.0, -2.1, "4 As at 2.42–2.47 Å", -0.11], [4.3, 0.5, -2.2, "4 As at 2.43–2.49 Å", -0.18], [2.7, 3.8, 1.7, "4 As at 2.47–2.51 Å", -0.26], [-1.0, 3.7, 5.4, "4 As at 2.49–2.53 Å", -0.32], [4.1, 0.5, 5.8, "4 As at 2.42–2.57 Å", -0.36], [2.6, 3.7, 6.0, "4 As at 2.47–2.58 Å", -0.36], [1.0, 0.5, 3.0, "4 As at 2.44–2.53 Å", -0.37]]}, "structures_in_r²SCAN": {"about": "Of the main states. Atoms are given in Å from the guest, with z along the line, and at the core y normal to {111}. The crystal's nearest neighbours are 2.45 Å apart. A Löwdin charge depends on its basis, and suits only a comparison of the two places.", "clean_core": {"period_ang": 8.02, "in_8.02_ang_of_line": {"rings_of_3_4_5_or_7_atoms": {"5": 4, "7": 8}, "atoms_without_their_four_usual_neighbours": {"As bonded to 1 As and 3 Ga": 4}}, "shortest_and_longest_bonds_ang": {"Ga–As": [2.39, 2.58], "As–As": [2.51, 2.51]}, "least_and_greatest_bond_angle_deg": [94, 133]}, "at_the_core": {"ang_from_the_core's_middle": 4.4, "side": "level with its middle", "clean_site's_Voronoi_volume_percent_over_the_crystal's": 5.8, "clean_site's_neighbours": {"As": 4}, "electron's_potential_energy_at_the_clean_site_over_the_far_atoms'_eV": -0.42, "nearest_atoms": "4 As at 2.43–2.52 Å", "ang_off_its_site": 0.3, "host_atoms_that_moved_over_0.3_bonds": 4, "Lowdin_charge_e": 0.2, "moment_added_to_the_cell_muB": 0.0, "charge_correction_eV": 0.05, "atoms": ["Ge 0.00 0.00 0.00", "As -1.08 -0.80 2.02", "As -1.29 -0.78 -1.93", "As 2.34 -0.77 0.31", "As -0.51 2.46 0.18", "Ga -0.84 -3.20 -1.83", "Ga 3.40 0.09 -1.71", "Ga 1.81 3.35 0.21", "Ga 0.00 -0.01 -3.89", "Ga -0.84 -3.29 2.14", "Ga -0.03 0.09 4.02", "Ga -1.84 3.12 -1.84", "As 0.30 -4.10 0.15", "Ga 3.40 0.10 2.32", "Ga -3.37 0.09 2.40", "Ga 2.55 -3.25 0.23", "As 2.97 2.53 -1.79", "Ga -1.74 3.33 2.21"]}, "in_the_perfect_crystal": {"nearest_atoms": "4 As at 2.46 Å", "ang_off_its_site": 0.0, "host_atoms_that_moved_over_0.3_bonds": 0, "Lowdin_charge_e": 0.25, "moment_added_to_the_cell_muB": 0.0, "charge_correction_eV": 0.06, "atoms": ["Ge 0.00 0.00 0.00", "As 0.00 2.46 0.00", "As -2.32 -0.82 0.00", "As 1.16 -0.82 -2.01", "As 1.16 -0.82 2.01", "Ga -3.47 0.02 -2.03", "Ga -1.17 3.27 -2.03", "Ga -3.47 0.02 2.03", "Ga -1.18 3.27 2.03", "Ga 2.35 3.27 0.00", "Ga 1.15 -3.31 -1.99", "Ga 3.50 0.02 -1.99", "Ga 1.15 -3.30 1.99", "Ga 3.50 0.02 1.99", "Ga -0.03 0.02 -4.03", "Ga -2.30 -3.31 0.00", "Ga -0.03 0.02 4.03"]}}, "notes_on_the_results": {"doubts": ["Atoms over two bonds from the defect moved by up to 1.4 Å, so the core has shifted or been rebuilt, and the value holds for one defect in each 16 Å of line."]}, "run_times": ["r²SCAN relaxation of the host alone in the dipole's cell, with a search for lower electronic states, in our DFT code (576 atoms): 49 s on one H100.", "a search of a defect's sites and shapes, with the learned potential PET-MAD, 2 runs (576 atoms): 198 to 262 s each on 16 vCPUs (AMD EPYC).", "r²SCAN relaxation of the defect in the dipole's cell, with a search for lower electronic states, in our DFT code, 48 runs (576 atoms): 46 to 145 s each on one H100.", "relaxations with a learned potential, and not DFT, 8 runs (576 atoms): 2 to 18 s each on one shared H100.", "r²SCAN relaxation of the host after the guest has left, in the dipole's cell, with a search for lower electronic states, in our DFT code, 6 runs (576 atoms): 57 to 101 s each on one H100.", "HSE06 single point of the defect in the dipole's cell, with a search for lower electronic states, in our DFT code, 3 runs (576 atoms): 100 to 103 s each on one H100.", "HSE06 single point of the host alone in the dipole's cell, with a search for lower electronic states, in our DFT code (576 atoms): 87 s on one H200.", "r²SCAN relaxation of carriers that the clean core traps, in the dipole's cell, with a search for lower electronic states, in our DFT code, 2 runs (576 atoms): 57 to 72 s each on one H200.", "HSE06 single point of carriers that the clean core traps, in the dipole's cell, with a search for lower electronic states, in our DFT code (576 atoms): 92 s on one H200.", "dielectric-dependent r²SCAN hybrid single point of the defect in the dipole's cell, with a search for lower electronic states, in our DFT code (576 atoms): 128 s on one H100.", "dielectric-dependent r²SCAN hybrid single point of the host alone in the dipole's cell, with a search for lower electronic states, in our DFT code (576 atoms): 120 s on one H200.", "r²SCAN relaxation of the host alone in the perfect supercell, with a search for lower electronic states, in our DFT code (576 atoms): 41 s on one H100.", "r²SCAN relaxation of the defect in the perfect supercell, with a search for lower electronic states, in our DFT code, 6 runs (576 atoms): 44 to 150 s each on one H100.", "HSE06 single point of the defect in the perfect supercell, with a search for lower electronic states, in our DFT code, 2 runs (576 atoms): 98 to 116 s each on one H100.", "HSE06 single point of the host alone in the perfect supercell, with a search for lower electronic states, in our DFT code (576 atoms): 87 s on one H200.", "dielectric-dependent r²SCAN hybrid single point of the defect in the perfect supercell, with a search for lower electronic states, in our DFT code (576 atoms): 123 s on one H100.", "dielectric-dependent r²SCAN hybrid single point of the host alone in the perfect supercell, with a search for lower electronic states, in our DFT code (576 atoms): 114 s on one H200."]}